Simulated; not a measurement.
{"formula": "Na2Cd2IrO6", "space_group": "C2/m", "property": "refractive index and optical absorption", "method": {"name": "r²SCAN by independent particles, moved to HSE06's gap, without excitons, local fields, phonons or spin–orbit coupling", "program": "dft", "known_error": "We have no test on magnets, and in our tests on 54 other crystals with direct gaps over 1.2 eV, it missed the refractive index measured below the gap by 3% on average."}, "notes": ["Spin–orbit coupling, which is left out, may change the gap and this spectrum.", "The onsets share the error of HSE06's gap. In our one test on a magnet of a 4d or 5d metal HSE06's gap was about 2 eV wider than the measured one, and in 44 magnetic insulators of 3d metals it missed by 0.7 eV on average.", "The remaining notes are on the crystal's structure and ground state.", "The magnetic orders were compared without spin–orbit coupling, which is strong on Ir, and can change which is lowest.", "r²SCAN can choose the wrong magnetic order, or give one to a crystal that really has none."], "caution": "Some of these results are doubtful; see the notes after them.", "values": {"refractive_index_at_long_wavelengths": 2.62, "electronic_permittivity": 6.86, "refractive_index_at_589_nm": 3.46, "refractive_index_at_589_nm_by_polarisation": {"along b": 3.44, "at 4° from c": 2.66, "nearly perpendicular to the bc plane": 4.18}, "birefringence_at_long_wavelengths": 0.791, "birefringence_at_589_nm": 1.524, "abbe_number": null, "onset_of_direct_absorption_at_1_per_μm_eV": 1.62, "onset_above_band_gap_eV": 0.06, "onset_of_direct_absorption_at_10_per_μm_eV": 1.83, "direct_absorption_at_589_nm_per_μm": 57, "efficiency_of_an_ideal_solar_cell_0.5_μm_thick_by_direct_absorption_percent": 28.8}, "structure": {"cell": {"a": 5.805, "b": 9.516, "c": 5.719, "beta": 110.15}, "sites": [["Na", "4g", 0, 0.171, 0], ["Cd", "4h", 0, 0.3404, 0.5], ["Ir", "2c", 0, 0, 0.5], ["O", "4i", 0.2082, 0, 0.2958], ["O", "8j", 0.2053, 0.1467, 0.7038]], "relaxed_in": "r²SCAN", "starting_structure": "a calculated one from the Alexandria database"}, "ground_state": {"method": "r²SCAN", "program": "dft", "energy_above_hull_meV_per_atom": 47, "magnetic_order": "antiferromagnetic"}, "notes_on_the_results": {"notes": ["Every transition is moved up by 0.93 eV, which makes the least direct gap 1.62 eV, as in HSE06. The band gap in HSE06 is 1.57 eV, and without phonons nothing is absorbed between the two.", "The transition across r²SCAN's least direct gap is weak: its Kane energy 2|p|²/m is 0.28 eV, as a mean over polarisations. No transition at that point up to 3.0 eV higher has a mean Kane energy of 1 eV.", "Some polarisation reaches 1 per μm at 1.62 eV, and at 1.94 eV all of them do, a spread of 0.31 eV. The first polarisation lies along b and the last perpendicular to the ab plane, 90° apart.", "Up to 9 eV, the mean ε₂, smoothed by 0.1 eV, has peaks of 14 at 2.1 eV, 4.1 at 3.3 eV and 6.2 at 7.7 eV.", "Light of 589 nm lies above the direct gap, so the index there is the real part of a complex one, which we haven't tested and which can change fast with the wavelength. The mean index doesn't rise from 656 nm to 486, where it is 4.10 and 1.56, so it has no Abbe number.", "Sunlight (AM1.5G) offers 26.7 mA/cm² above the band gap of 1.57 eV, of which a film 500 nm thick on a mirror, with no reflection at its front, absorbs 24.7 by direct transitions. With only the radiative loss of a perfect absorber with that gap, a film's efficiency would be 28.8%. That is as uncertain as the absorption near the edge.", "The shift exceeds the gap that it corrects, so the strength of the absorption near the edge is uncertain. Where that absorption is strong, the index is uncertain too, even at long wavelengths. In a magnet one shift for all transitions is crude, and those within an ion's own shell, which colour many such crystals, are missing. If p, d or f levels of Ir form a band edge, spin–orbit coupling mixes them, which can brighten a weak or forbidden transition, though not one that parity forbids, and can shrink the spread between polarisations.", "HSE06 can hold up moments and open a false gap in a compound of a 4d or 5d metal that is really a metal, as many ruthenates and molybdates are.", "The remaining notes are on the crystal's structure and ground state.", "Without a U, the gap in r²SCAN of a compound with moments on an open d shell can be several times too narrow."]}, "run_times": {"this_property": ["HSE06 single point with band energies (22 atoms, 36 k-points, bands at 9 k-points, spin-polarised): 80 s on 16 vCPUs (Intel Xeon).", "r²SCAN single point with independent-particle optics (22 atoms, 147 k-points, 186 bands, k·p interpolation between the k-points, spin-polarised): 2.7 min on 16 vCPUs (Intel Xeon).", "r²SCAN single point with independent-particle optics (22 atoms, 147 k-points, 1 k-point for the optics, 39 empty bands, spin-polarised): 93 s on 16 vCPUs (Intel Xeon).", "Together these used 89 vCPU-minutes."]}}